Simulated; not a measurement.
{"formula": "Au2TiAl", "space_group": "P4/mmm", "property": "plasma frequency and Fermi velocity", "method": {"name": "r²SCAN", "program": "The DFT code and BoltzTraP2 26.3.1", "known_error": "In our tests on 28 metals, its plasma frequencies missed the measured ones by 13% in the median and were mostly too high, most of all in the magnets Fe and FeSn, at 1.7 and 2.6 times the measured."}, "notes": ["BoltzTraP2 interpolated the bands from 288 irreducible k-points. The sums over the Fermi surface are at 300 K, without spin–orbit coupling. The plasma frequency is Drude's, unscreened. All electrons are taken to have one mean free path λ, which isn't calculated. Correlations that make electrons heavier are left out.", "These are the figures of the magnetic order that is given, and can change much with that order.", "The remaining notes are on the crystal's structure and ground state.", "r²SCAN can give a metal moments that are too large, or that the real one lacks, and can choose the wrong order."], "caution": "The crystal's structure or ground state is in some doubt; see the notes after the results.", "structure": {"cell": {"a": 3.066, "c": 7.009}, "sites": [["Au", "2g", 0, 0, 0.2666], ["Ti", "1c", 0.5, 0.5, 0], ["Al", "1d", 0.5, 0.5, 0.5]], "relaxed_in": "r²SCAN", "starting_structure": "a calculated one from the Alexandria database"}, "values": {"plasma_frequency_eV": 5.82, "rms_fermi_velocity_1e5_m_per_s": 6.8, "resistivity_times_mean_free_path_1e-16_ohm_m2": 10.4, "lowest_plasma_frequency_eV": 4.89, "highest_plasma_frequency_eV": 6.24, "resistivity_times_mean_free_path_along_best_axis_1e-16_ohm_m2": 9.51, "resistivity_times_mean_free_path_along_worst_axis_1e-16_ohm_m2": 13.0, "spin_polarisation_of_current_percent": -17}, "ground_state": {"method": "r²SCAN", "program": "dft", "energy_above_hull_meV_per_atom": 63, "magnetic_order": "ferromagnetic", "kind_of_order_is_decided_in_this_method": false}, "notes_on_the_results": {"notes": ["The plasma frequency is 6.24 eV in the ab plane and 4.89 along c, with a root mean square of 5.82.", "The resistivity times λ is 9.51 × 10⁻¹⁶ Ω m² in the ab plane and 13.0 along c, with a harmonic mean of 10.4.", "The mean plasma frequency is 3.75 eV for the majority spin and 4.46 eV for the minority spin, which add in squares. In these sums the two spins have 0.28 and 0.18 states per eV and atom, with root-mean-square velocities of 5.63 and 8.29 × 10⁵ m/s. With one relaxation time, the current's spin polarisation is 17%, in favour of the minority spin.", "The remaining notes are on the crystal's structure and ground state.", "Another structure of this formula, one from the Materials Project in space group Fm-3m, lies 22 meV per atom below the crystal.", "The magnetic order is undecided, since the lowest states are too close to rank with confidence."]}, "run_times": {"this_property": ["r²SCAN single point with band energies, 3 runs (4 atoms, 3,456 k-points, spin-polarised): from 9 s (bands at 126 k-points) to 11 s (bands at 320 k-points) on 16 vCPUs (AMD EPYC), summing to 31 s.", "BoltzTraP2, band interpolation and Boltzmann transport, 2 runs (4 atoms): 14 s (8 bands, 288 irreducible k-points) and 18 s (7 bands, 126 irreducible k-points) on 4 vCPUs (AMD EPYC).", "Together these used 10 vCPU-minutes."]}}